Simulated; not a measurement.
{"step": "CH3C(O)CHO* + O* → CH3C(O)CO* + OH*", "face": "Cu(111)", "about": "Part of a network of reactions for the thermal atomic layer deposition of Cu on itself. The slab was cut from the crystal at rev-vdW-DF2's lattice (a = 3.608 Å), and is 6.2 Å thick, with its lowest 50% of atoms held. In rev-vdW-DF2's tests of this slab with Cl, CO and an adatom, a finer k-mesh than the energies' moved an energy of adsorption by up to 0.02 eV (1.4%), a wider cell (where the site was the same) by 0.03 eV (2.2%), and more held layers by 0.04 eV (3.0%), where the percentages are of those energies' mean size.", "method": "Plane-wave PAW DFT in our DFT code. rev-vdW-DF2 made the structures and vibrations, from starts that learned potentials proposed, and r²SCAN+rVV10, optB88-vdW and RPBE are single points on those structures. optB88-vdW is close kin to rev-vdW-DF2, so their agreement shows little, and RPBE has no dispersion, so it binds large fragments too weakly. A star marks what is adsorbed. Each fragment is alone in its cell on a clean face, where a film that grows is crowded and rough. Energies are electronic, with no zero-point energy unless they say so. The slab is Cu64, with its lowest 32 atoms held, in a cell of 0.90 nm² by 25 Å, with a dipole correction. Its k-mesh is 2×2 shifted for structures and 4×4 shifted for energies, which are extrapolated from a Gaussian smearing of 0.2 eV. Each energy had a search for lower electronic states. rev-vdW-DF2's also tested for a magnet, and the other methods have spin only where it found one. Wavenumbers are with the slab held still, so by the reduced mass the stretch of a bond to one of its atoms is too low, by up to about half where that atom is much the lighter. Reactants and products are each at their lowest found, and apart, from runs that aren't among those timed here. Atoms count as bonded within 1.22 times the sum of their covalent radii plus 0.1 Å, and hollows of different stacking aren't told apart.", "search": "The learned potential PET-MAD began 18 scans and 40 guesses with the bonds half made, and refined the lowest, which it also tried at 24 other places. Another learned potential climbed from 32 copies of the lowest tops. DFT tried 4 of the lowest paths, and a lower one may exist. Moves between sites and conformers are taken to be faster than the step. One calculator jumped between all these structures, which is the likely cause of any warning on its trajectory's energy.", "known_errors": ["Against 15 barriers of small molecules on Ru, Rh, Ir and NiAl, derived from measurements (three are those of functionals that match molecular beams, one of them RPBE), the mean absolute error was 0.41 eV (46% of the mean size) in rev-vdW-DF2, 0.50 (55%) in r²SCAN+rVV10, 0.35 (39%) in optB88-vdW and 0.16 (18%) in RPBE. On average rev-vdW-DF2 put the 7 from the gas 0.56 eV (77%) too low, the 5 splittings on the surface 0.29 eV (31%) too low and the 3 recombinations 0.28 eV (22%) too high. In rev-vdW-DF2, 29 differences between them of over 0.2 eV (0.87 on average) were 58% off, and 86% had the right sign. So rev-vdW-DF2 missed our pass mark (0.2 eV and 25%, with differences under 50% off and 85% right in sign). RPBE met it. Trends between faces are barely tested. No measured case had a halogen, a precursor or a large ligand, or was on Mo or a silicide.", "A random 162 steps were searched again on PET-MAD alone, about three times as hard and from another seed. In rev-vdW-DF2 its top was over 0.1 eV lower (about 14% of a typical barrier) in 24, and that much higher in 11. Only 10 of the lower ones were converged saddles that lead to the products, and those were at most 0.5 eV lower.", "As a test of the program alone, VASP made r²SCAN+rVV10 single points on the same structures for 1099 steps of smaller fragments without spin. Its barriers differed from our DFT code's by a mean 0.004 eV (0.6% of their mean size), and by at most 0.03."], "outcome": "The top is a saddle that was converged on DFT's forces, with a negative curvature along its mode. DFT relaxations from its two sides gave the structures before and after it. Those could stop at 0.05 eV/Å, so either may be a shelf and no true minimum.", "top_above_the_reactants_eV": {"rev-vdW-DF2": 1.13, "r²SCAN+rVV10": 1.33, "optB88-vdW": 1.19, "RPBE": 0.96, "range": "0.37 eV, 32% of their mean size (0.20 eV without RPBE)"}, "reaction_energy_eV": {"rev-vdW-DF2": -0.04, "r²SCAN+rVV10": 0.07, "optB88-vdW": 0.01, "RPBE": -0.23, "range": "0.30 eV, of values near zero (0.11 eV without RPBE)", "signs": "differ"}, "rates": {"about": "By transition-state theory, at kT/h over the highest in free energy of the top and the two sides, with no tunnelling, diffusion or count of equivalent paths. Where two fragments meet, a constant is per site, and is to be multiplied by both coverages. The adsorbate's atoms vibrate harmonically on a rigid slab, with imaginary modes and those under 50 cm⁻¹ raised to that, which understates the entropy of what is loosely bound.", "°C": [200, 300, 400], "forward": {"rev-vdW-DF2_zero_point_change_to_the_top_eV": -0.18, "rev-vdW-DF2_prefactor_over_the_top_at_300_°C_per_s": "6.2e+13", "log10_rate_constant_per_s": {"rev-vdW-DF2": [3.5, 5.4, 6.7], "r²SCAN+rVV10": [1.4, 3.6, 5.2], "optB88-vdW": [2.9, 4.9, 6.3], "RPBE": [5.3, 6.9, 8.0], "range": [3.9, 3.3, 2.8], "range_without_RPBE": [2.1, 1.8, 1.5]}}, "backward": {"rev-vdW-DF2_zero_point_change_to_the_top_eV": -0.12, "rev-vdW-DF2_prefactor_over_the_top_at_300_°C_per_s": "6.4e+12", "log10_rate_constant_per_s": {"rev-vdW-DF2": [1.6, 3.6, 5.0], "r²SCAN+rVV10": [0.6, 2.8, 4.3], "optB88-vdW": [1.5, 3.5, 4.8], "RPBE": [1.4, 3.4, 4.8], "range": [1.0, 0.8, 0.7], "range_without_RPBE": [1.0, 0.8, 0.7]}}}, "in_rev-vdW-DF2": {"apart": {"CH3C(O)CHO*": "O to 1 Cu; C to 1 Cu; O to 2 Cu", "O*": "O to 3 Cu", "CH3C(O)CO*": "O to 1 Cu (×2); C to 2 Cu", "OH*": "O to 3 Cu"}, "along_the_path": {"before": {"eV_against_the_top_on_the_structures_mesh": -0.65, "parting_C7–H8_Å": 1.12, "forming_H8–O10_Å": 2.38, "bonded": "C to 1 Cu (×2); O to 2 Cu; O to 1 Cu; O to 3 Cu"}, "top": {"eV_against_the_top_on_the_structures_mesh": 0.0, "parting_C7–H8_Å": 1.36, "forming_H8–O10_Å": 1.32, "bonded": "O to 1 Cu (×2); C to 2 Cu; O to 2 Cu"}, "after": {"eV_against_the_top_on_the_structures_mesh": -1.15, "parting_C7–H8_Å": 4.01, "forming_H8–O10_Å": 0.97, "bonded": "O to 1 Cu (×2); C to 2 Cu; O to 3 Cu"}}, "at_the_top": {"bonds_to_the_slab_Å": {"O6–Cu(s)": [2.09], "C7–Cu(s)": [2.12, 2.29], "O9–Cu(s)": [2.0], "O10–Cu(s)": [1.91, 1.91]}, "own_bonds_Å": {"C1–C5": 1.5, "C5–O6": 1.26, "C5–C7": 1.47, "C7–H8": 1.36, "C7–O9": 1.32}, "bader_charge_e": -1.49, "bader_charges_e": {"C1": 0.01, "C5": 0.82, "O6": -1.11, "C7": 0.33, "O9": -1.04, "O10": -0.99}, "work_function_eV": {"clean": 5.02, "with_it": 4.79}, "d_band_centre_of_the_bonded_atoms_when_clean_eV": -2.44, "largest_move_of_a_slab_atom_Å": 0.16, "wavenumbers_cm-1": "1391i 42 68 76 105 141 158 197 235 335 351 374 477 521 541 600 844 935 974 1142 1195 1237 1267 1331 1391 1405 1485 2942 2995 3064", "structure_Å": "C1 0.00 0.00 3.81; H2 0.89 -0.60 3.58; H3 -0.62 -0.63 4.47; H4 0.28 0.93 4.32; C5 -0.73 0.30 2.54; O6 -1.00 1.49 2.21; C7 -1.21 -0.83 1.73; H8 -2.56 -0.94 1.71; O9 -0.68 -2.03 1.87; O10 -3.75 -1.37 1.33; Cu(s) -1.04 1.73 0.14; Cu(s) -2.26 -0.47 -0.08; Cu(s) 0.25 -0.52 -0.01; Cu(s) -0.98 -2.85 0.06; Cu(s) -3.60 -2.83 0.10; Cu(s) -4.91 -0.49 0.10"}}, "run_times": ["a search for a fragment's poses with the learned potential PET-MAD (73 atoms): 458 s on 16 vCPUs (AMD EPYC).", "a search for a step's saddles with the learned potential PET-MAD (74 atoms): 2,189 s on 16 vCPUs (AMD EPYC).", "rev-vdW-DF2 search for a saddle and its ends in our DFT code, with the learned potential PET-MAD choosing the steps, 2 runs (74 atoms): 1,015 to 1,152 s each on 16 vCPUs (Intel Xeon).", "rev-vdW-DF2 relaxation of a slab in our DFT code (64 atoms): 33 s on 16 vCPUs (AMD EPYC).", "rev-vdW-DF2 single point on a slab in our DFT code, with a search for lower electronic states, 3 runs (64 to 74 atoms): 22 to 478 s each on 16 vCPUs (AMD EPYC).", "r²SCAN+rVV10 single point on a slab in our DFT code, with a search for lower electronic states, 2 runs (64 to 74 atoms): 210 to 281 s each on 16 vCPUs (AMD EPYC, Intel Xeon).", "optB88-vdW single point on a slab in our DFT code, with a search for lower electronic states, 2 runs (64 to 74 atoms): 73 to 104 s each on 16 vCPUs (AMD EPYC, Intel Xeon).", "RPBE single point on a slab in our DFT code, with a search for lower electronic states, 2 runs (64 to 74 atoms): 50 to 65 s each on 16 vCPUs (AMD EPYC, Intel Xeon).", "searches for saddles and their ends with a learned potential, and not DFT (74 atoms): 27 s on one shared H100.", "rev-vdW-DF2 force constants of an adsorbate by finite differences in our DFT code, 2 runs (74 atoms): 342 to 441 s each on 16 vCPUs (AMD EPYC)."]}